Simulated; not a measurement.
{"film": "amorphous HfO₂", "guest": "V", "method": "Plane-wave PAW DFT in our DFT code, at Γ, in fixed periodic cells with one added atom of the guest. Many starts were proposed by a learned potential, and r²SCAN found every structure here, with a cutoff of 330 eV, coarse grids and a held total spin. Energies are single points at those structures, with a free spin and the program's search for lower electronic states, in r²SCAN, r²SCAN+rVV10 and PBEsol at 570 eV, and in HSE06 and DD-PBE0 at 510 eV. (The cutoffs are smooth, and the program's warnings quote their upper ends, 10% higher.) Another method may prefer another site, spin or path than r²SCAN's. DD-PBE0 is PBE0 with 1/ε∞ of exact exchange, here 0.23. A full shell with a wide gap was tested for a magnetic state only in r²SCAN. There is no spin–orbit coupling, and no thermal or zero-point term. A cell's highest filled and lowest empty Kohn–Sham levels are given where they lie at the guest, shifted for its images, which can put them outside the gap.", "cells": "The film is modelled by 6 periodic cells, with no surface, which were chosen from 12 for a low energy and a wide gap. First the learned potential PET-MAD-S 1.6 quenched them from the melt at a median rate of about 70 K/ps, with springs to keep hot anions from pairing. r²SCAN, in an earlier build of our DFT code, then aged each by keeping whichever of over 100 local disturbances lowered it, and r²SCAN+rVV10 relaxed it to zero stress. This record uses 4 of them.", "check_against_measurements": "We found no measured energy of solution or charge level to check these against. Ten ions' bonds in silica, two silicate glasses and As₂Se₃ were a mean of 3.7% from those in X-ray absorption, and mostly too long, which missed our mark of 3%. The measured ions have compensating charges nearby, which these lack, and six are in a glass of another composition.", "known_errors": "Cells scatter by a median 0.14 eV, and in 10 trials another seed's first search moved the stablest energy by a mean of 0.15 eV (each about 6% of a typical one), and at worst by 0.65 eV. In cells four times as large, 9 energies at charge +1 moved by a mean of 0.02 eV (about 1%), 16 at +2 by 0.10 eV (2%), and 10 at higher charges by 0.25 eV (5%), and at worst by 0.53 eV. About a tenth of charged sites have a potential that is centred away from the guest, and can be further off. VASP's r²SCAN, at the same structures, differed from 21 energies of solution by a mean of 0.04 eV (1.5%). A search twice as hard found a site over 0.1 eV lower for 16 of 81 charges, and ended that much higher for 3. Real films have rarer and deeper sites, and other defects, than a few small cells do, and their density may differ.", "film_alone": {"atoms_in_a_cell": {"Hf": 36, "O": 72}, "density_g_per_cm3": 9.71, "r²SCAN_permittivity_at_Γ_as_a_median_of_three_cells": {"static": 19.0, "optical": 4.43}, "gap_at_Γ_eV": {"r²SCAN": 4.46, "r²SCAN+rVV10": 4.43, "PBEsol": 3.91, "HSE06": 5.57, "DD-PBE0": 6.14}}, "definitions": "An energy of solution is that of moving one atom from its own crystal (bcc V, relaxed in each semilocal method on a dense mesh), or from the vacuum, to the lowest site found in a cell. Any electrons go to or from the middle of that method's gap. A real contact sets another Fermi level, and each eV higher adds the charge × 1 eV, so a negative energy needn't mean that the metal dissolves. A charge is the whole cell's, and needn't be the guest's oxidation state. Its images are corrected by Kumagai and Oba's scheme. Charges from 0 to +5 were tried. A learned potential relaxed over 100 starts in a cell, in its voids and its bonds, and at each charge r²SCAN relaxed the lowest few and some others. In cell 1 r²SCAN also started from low sites found there for Cr, Ru and Co. In cell 3 r²SCAN also started from low sites found there for Ag, Cr and Ge. In cell 4 r²SCAN also started from low sites found there for Mg, Sn and Pb. The guest replaces no atom, so a slow reaction with the film could end lower. A charge has values only if r²SCAN leaves no loose electron, hole or spin in the film in at least half of the cells, though the film's own bonds may take up or give a pair of electrons. A level under 0 or over the gap lies in a band. Two of the film's atoms count as bonded up to 0.33 Å over their covalent radii's sum, unless both are Si, Ge, B or P and they share two or more N, O or C neighbours. A bond is listed as broken or made only if their distance also changes by over 0.5 Å, and a metal's contacts with metals, Si or Ge aren't listed.", "references'_moments_μB": {"the_free_atom": 5.0}, "methods_agree_on": {"the_sign_from_its_crystal": true, "the_sign_from_the_free_atom": true}, "doubts": ["Some of these results are doubtful; see the notes after them."], "notes_on_the_results": {"doubts": ["At charge 0 in cell 2, in r²SCAN, r²SCAN+rVV10, PBEsol, HSE06 and DD-PBE0, an electron lies in the film, away from the guest.", "At charge 0 in cell 3, in HSE06, an electron lies in the film, away from the guest.", "At charge 0 in cell 4, a site that was lower only by the film's own settling was passed over.", "At charge 0, the cells' sites rank quite differently in PBEsol than in r²SCAN, so the mean there is probably too high, and its levels unsure.", "At charge +1 in cell 2, in r²SCAN, r²SCAN+rVV10, PBEsol, HSE06 and DD-PBE0, an electron lies in the film, away from the guest.", "At charge +1 in cell 3, in PBEsol, much of the spin lies in the film, away from the guest.", "At charge +1 in cell 4, in r²SCAN, r²SCAN+rVV10, PBEsol, HSE06 and DD-PBE0, much of the spin lies in the film, away from the guest.", "At charge +1 in cell 4, the film ends 0.52 eV lower in r²SCAN once the guest is taken out again, and that gain isn't counted.", "At charge +1, the cells' sites rank quite differently in PBEsol than in r²SCAN, so the mean there is probably too high, and its levels unsure.", "At charge +2 in cell 4, the film ends 0.17 eV lower in r²SCAN once the guest is taken out again, and that gain isn't counted.", "At charge +3 in cell 4, the film ends 0.17 eV lower in r²SCAN once the guest is taken out again, and that gain isn't counted.", "At charge +4 in cell 4, a site that was lower only by the film's own settling was passed over.", "At charge +4, the cells' sites rank quite differently in PBEsol than in r²SCAN, so the mean there is probably too high, and its levels unsure.", "At charge +5, the cells' sites rank quite differently in PBEsol than in r²SCAN, so the mean there is probably too high, and its levels unsure."]}, "run_times": ["the guest's starting places, by geometry alone, 4 runs: 6 to 7 s each on 4 vCPUs (AMD EPYC 9755).", "relaxations with a learned potential, and not DFT, 48 runs (109 atoms): 4 to 19 s each on one shared H100.", "relaxations at each charge, in r²SCAN at the searches' cutoff, in our DFT code, 4 runs (109 atoms): 213 to 336 s each on one H100.", "relaxations at each charge, in r²SCAN at the searches' cutoff, in our DFT code, 20 runs (109 atoms): 268 to 4,696 s each on 4 vCPUs (AMD EPYC 9755).", "relaxations of the film with the guest taken out, in r²SCAN at the searches' cutoff, in our DFT code, 14 runs (108 atoms): 91 to 1,252 s each on 4 vCPUs (AMD EPYC 9755).", "single points in r²SCAN, with the search for lower states, in our DFT code, 12 runs (108 atoms): 98 to 703 s each on 8 vCPUs (AMD EPYC 9755).", "single points in r²SCAN, then r²SCAN+rVV10, then PBEsol, with the search for lower states, in our DFT code, 28 runs (108 to 109 atoms): 116 to 616 s each on 8 vCPUs (AMD EPYC, AMD EPYC 9755).", "single points in HSE06, then DD-PBE0, with the search for lower states, in our DFT code, 4 runs (108 atoms): 16 to 25 s each on one H200.", "single points in HSE06, then DD-PBE0, with the search for lower states, in our DFT code, 24 runs (109 atoms): 18 to 66 s each on one H100.", "the free atom in r²SCAN, in our DFT code (1 atoms): 92 s on 8 vCPUs (AMD EPYC).", "the free atom in r²SCAN+rVV10, in our DFT code (1 atoms): 97 s on 8 vCPUs (AMD EPYC).", "the free atom in PBEsol, in our DFT code (1 atoms): 85 s on 8 vCPUs (AMD EPYC).", "the free atom in HSE06, in our DFT code (1 atoms): 114 s on 8 vCPUs (AMD EPYC).", "the free atom in DD-PBE0, in our DFT code (1 atoms): 277 s on 8 vCPUs (AMD EPYC 9755).", "the guest's own crystal, relaxed in r²SCAN, in our DFT code (1 atoms): 15 s on 8 vCPUs (AMD EPYC).", "the guest's own crystal, relaxed in r²SCAN+rVV10, in our DFT code (1 atoms): 14 s on 8 vCPUs (AMD EPYC).", "the guest's own crystal, relaxed in PBEsol, in our DFT code (1 atoms): 9 s on 8 vCPUs (AMD EPYC)."]}